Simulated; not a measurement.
{"formula": "Y9Mg5Pt4", "space_group": "P4/mmm", "property": "electric field gradients and quadrupole couplings", "method": {"name": "r²SCAN", "program": "dft", "known_error": "These runs use's own PAW data, which differ from the ground state's."}, "notes": ["The gradients are for atoms at rest. Vzz is the tensor's principal value of largest size. A coupling is the size of eQVzz/h, for the isotope's tabulated quadrupole moment Q (Stone, IAEA, INDC(NDS)-0833, 2021). A site's number counts its element's sites in the structure's order.", "Spin–orbit coupling is left out, which can move the gradients at and beside Pt. In our tests it moved some heavy elements' by next to nothing, and Bi's in Bi₂Se₃ by over half.", "We haven't compared a gradient at Pt with measurement, so the known error doesn't cover it."], "values": {"sites": {"Y1": {"Vzz_1e21_V_per_m2": 4.86, "asymmetry": 0.0}, "Y2": {"Vzz_1e21_V_per_m2": 3.09, "asymmetry": 0.5}, "Y3": {"Vzz_1e21_V_per_m2": 6.17, "asymmetry": 0.0}, "Mg1": {"Vzz_1e21_V_per_m2": -0.47, "asymmetry": 0.0, "isotope": "25Mg", "quadrupole_coupling_size_MHz": 2.26, "highest_NQR_line_MHz": 0.677}, "Mg2": {"Vzz_1e21_V_per_m2": 0.38, "asymmetry": 0.37, "isotope": "25Mg", "quadrupole_coupling_size_MHz": 1.81, "highest_NQR_line_MHz": 0.53}, "Pt": {"Vzz_1e21_V_per_m2": -21.1, "asymmetry": 0.05, "Vzz_axis": "at right angles to c"}}}, "structure": {"cell": {"a": 11.009, "c": 3.77}, "sites": [["Y", "1a", 0, 0, 0], ["Y", "4k", 0.3274, 0.3274, 0.5], ["Y", "4m", 0.2782, 0, 0.5], ["Mg", "1c", 0.5, 0.5, 0], ["Mg", "4n", 0.1441, 0.5, 0], ["Pt", "4j", 0.1926, 0.1926, 0]], "relaxed_in": "r²SCAN", "starting_structure": "a guess, made by putting other elements into another crystal's structure, and relaxing or resizing it with learned potentials"}, "ground_state": {"method": "r²SCAN", "program": "dft", "energy_above_hull_meV_per_atom": 4, "magnetic_order": "none"}, "notes_on_the_results": {"notes": ["Among the atoms of Pt, Vzz lies along 2 different directions.", "By Löwdin's projections in the DFT code, Pt's d orbitals hold 9.04 electrons, and dxy + dx²−y² − (dxz + dyz)/2 − dz² is −0.02, with z along the axis of Vzz. These counts move charge from anions to cations, so they compare only between sites with like neighbours, and to about 0.03 electron. A positive imbalance makes Vzz more positive, but uneven p orbitals, which aren't counted, often outweigh it.", "The gradient at Pt is what is left of large parts that cancel.", "At Y1, Y2, Y3, Mg1 and Mg2, a coarser mesh of k-points may change the gradient by up to a quarter, or by 0.04 × 10²¹ V/m² where it is small."]}, "run_times": {"this_property": ["r²SCAN single point with electric field gradients (18 atoms, 384 k-points): 2.6 min on 4 vCPUs (Intel Xeon).", "r²SCAN single point with electric field gradients on a coarser k-mesh as a check (18 atoms, 224 k-points): 1.8 min on 4 vCPUs (Intel Xeon).", "r²SCAN single point (18 atoms, 224 k-points): 17 s on 16 vCPUs (AMD EPYC).", "Together these used 22 vCPU-minutes."]}}